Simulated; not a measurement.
{"formula": "LaAl2AmO6", "space_group": "Imm2", "property": "relaxed structure and formation energy", "method": {"name": "r²SCAN", "program": "dft", "known_error": "On compounds of Pa to Cm in our tests, with or without rVV10, it missed over 50 measured formation enthalpies by 0.07 to 0.08 eV per atom and 147 volumes by 2.2% on average."}, "notes": ["DFT took every step of the relaxation. No distortion of lower symmetry was looked for, except any that an order of spins or orbitals brings, so the crystal may be unstable against one.", "The values with spin–orbit coupling rest on a further run, with no atom moved and the spins started along c. All the others leave it out. With Pa to Cm we haven't tested the coupling's effect on the formation energy against measurement, and it can differ much between functionals and between programs.", "The hull is built from a list of measured and predicted phases of these elements, in the same method. Most of those were relaxed by a learned potential and then loosely by DFT, which in a few left the potential's cell as it was.", "In our tests the cohesive energies of Th to Cm missed by up to 1 eV per atom.", "The density takes Am's mass number as 243.", "A label such as O1 counts that element's sites, in the structure's order.", "Our list of phases has no other structure of this formula, so none was compared.", "Nearly all the compounds of Am from which the hull is built are copies of like elements' compounds, so a missing competing phase is likelier than usual.", "A partly filled 5f shell has several states in r²SCAN, and a calculation can end in one that is up to 0.1 eV per atom above the lowest, with another gap and another ranking of the magnetic orders. In our tests against measurement, r²SCAN bound trivalent americium too weakly, by about 0.8 eV for each Am atom, and tetravalent by 0.4. So it can make americium divalent where it really isn't.", "The moments on americium are the spins alone, without the orbital moment. In trivalent americium, the usual kind, the orbital moment cancels the spin, so americium may really have no moment.", "Americium has no stable isotope, so this crystal is radioactive.", "r²SCAN can choose the wrong magnetic order, or give one to a crystal that really has none."], "structure": {"cell": {"a": 5.34, "b": 7.491, "c": 5.374}, "sites": [["La", "2a", 0, 0, 0], ["Al", "4d", 0, 0.25, 0.5001], ["Am", "2b", 0, 0.5, 0.9957], ["O", "2a", 0, 0, 0.5468], ["O", "2b", 0, 0.5, 0.4455], ["O", "8e", 0.2468, 0.2765, 0.7536]], "relaxed_in": "r²SCAN", "before_relaxation": {"source": "a guess, made by putting other elements into another crystal's structure, with its cell estimated from like compounds, by learned potentials and a fit to DFT's volumes", "space_group": "Imm2", "cell": {"a": 5.309, "b": 7.505, "c": 5.33}, "sites": [["La", "2a", 0, 0, 0], ["Al", "4d", 0, 0.25, 0.4981], ["Am", "2b", 0, 0.5, 0.9925], ["O", "2a", 0, 0, 0.5513], ["O", "2b", 0, 0.5, 0.4372], ["O", "8e", 0.2472, 0.28, 0.7515]]}}, "values": {"formation_energy_eV_per_atom": -3.453, "energy_above_hull_meV_per_atom": 12, "cohesive_energy_eV_per_atom": 6.5, "band_gap_eV": 0.06, "gap_is_direct": false, "least_direct_gap_eV": 0.4, "density_g_per_cm3": 8.22, "volume_Å3_per_atom": 10.75, "magnetic_order": "ferromagnetic", "kind_of_order_is_decided_in_this_method": true, "net_moment_μB_per_formula_unit": 6.0, "formation_energy_with_spin_orbit_eV_per_atom": -3.463, "band_gap_with_spin_orbit_eV": 0.0, "dimensions_of_bonding": 3, "is_polar": true, "nearest_neighbours_Å": {"Al–O": 1.89, "Am–O": 2.42, "La–O": 2.44}, "neighbours": {"La": "12 O at 2.44 to 2.94 Å [LaO₁₂ cuboctahedron]", "Al": "6 O (1 at 1.89, 3 at 1.90 and 2 at 1.91 Å) [AlO₆ octahedron]", "Am": "12 O at 2.42 to 2.96 Å [AmO₁₂ cuboctahedron]", "O1": "2 Al at 1.89 Å (165° apart), 2 La at 2.44 and 2.94 Å and 2 Am at 2.68 Å", "O2": "2 Al at 1.90 Å (162° apart), 2 Am at 2.42 and 2.96 Å and 2 La at 2.69 Å", "O3": "2 Al at 1.90 and 1.91 Å (168° apart), 2 Am at 2.50 and 2.84 Å and 2 La at 2.55 and 2.79 Å"}, "shortest_distances_of_other_pairs_Å": {"Al–Am": 3.26, "La–Al": 3.26, "Al–Al": 3.74, "La–Am": 3.75}, "lowest_mixture_of_other_formulas": [{"formula": "AlAmO3", "space_group": "Pnma", "share_of_atoms": 0.5, "formation_energy_eV_per_atom": -3.312, "structure_is_by_analogy": true}, {"formula": "LaAlO3", "space_group": "R-3c", "share_of_atoms": 0.5, "formation_energy_eV_per_atom": -3.617, "structure_is_from": "the Materials Project"}], "energy_above_that_mixture_meV_per_atom": 12}, "notes_on_the_results": {"notes": ["Through its 12 O, La shares faces with 8 Al and 6 Am, and corners with 12 La. Through its 6 O, Al shares faces with 4 La and 4 Am, and corners with 6 Al (Al–O–Al 162 to 168°). Through its 12 O, Am shares faces with 6 La and 8 Al, and corners with 12 Am.", "The formation energy is relative to double hcp La, fcc Al, distorted double hcp Am (antiferromagnetic in r²SCAN, unlike the real metal) and O₂ molecules.", "The relaxed crystal is itself among the listed phases, one built by analogy with a form of CeNdAl₂O₆.", "The band gap is indirect, from a point near k = (0.1, 0, 0) to the zone-boundary point k = (0, 1, 0). Both edges of the gap belong to the majority spin. The least direct gap within one spin lies at a point near k = (0.17, 1, 0). r²SCAN puts the filled 5f levels of americium too high and the empty ones too low, so the real gap may be much wider than r²SCAN's, as it was by 1.5 to 2 eV in our tests of three dioxides. Here k is in the reciprocal axes of the conventional cell.", "With spin–orbit coupling it has no gap, as the valence and conduction bands, of both spins together, overlap by at least 0.04 eV."]}, "run_times": {"relaxation_and_ground_state": ["r²SCAN single point, 5 runs (10 atoms, spin-polarised): from 40 s (108 k-points) to 88 s (288 k-points, light settings) on 4 vCPUs (Intel Xeon), summing to 4.8 min.", "r²SCAN single point, 11 runs (spin-polarised): from 18 s (20 atoms, 144 k-points, light settings) to 8.2 min (40 atoms, 256 k-points) on 16 vCPUs (Intel Xeon), summing to 17 min.", "r²SCAN relaxation (10 atoms, 7×7×7 k-mesh, spin-polarised, 7 steps): 2.2 min on 16 vCPUs (Intel Xeon).", "r²SCAN single point with band energies, 2 runs (10 atoms, 1,024 k-points, spin-polarised): 69 s (bands at 20 k-points) and 83 s (bands at 327 k-points) on 16 vCPUs (Intel Xeon).", "r²SCAN single point with band energies (10 atoms, 288 k-points, bands at 18 k-points, spin-polarised): 2.4 min on 4 vCPUs (Intel Xeon).", "r²SCAN+SOC single point with band energies (10 atoms, 288 k-points, bands at 18 k-points): 35 s on 16 vCPUs (AMD EPYC).", "Together these used 6.5 vCPU-hours."]}}